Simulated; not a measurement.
{"formula": "MoFe6Al5", "space_group": "Immm", "property": "Bader charges", "method": {"name": "r²SCAN, with Bader's analysis of the density", "program": "our DFT code", "known_error": "In our tests on over 100 crystals, our DFT code's and VASP's mean charges of an element differed by 0.01 e in the median, and by about 0.3 e at most, in perchlorates, where our DFT code's match a calculation with all the electrons."}, "notes": ["Sites are numbered by element in the order of the structure's list, and are given only where an element's atoms differ by 0.05 e or more.", "A Bader charge is not an oxidation state: in a salt it's usually smaller, and in an alloy it also counts how the atoms share the space.", "Our own script averages the atoms' charges, and gives any maximum of the density on a bond between two like atoms of a non-metal or metalloid to those atoms.", "Electrons between the atoms, as in an electride, count as an atom's unless the density has a maximum there.", "The remaining notes are on the crystal's structure and ground state.", "r²SCAN puts the magnetic metals Cr, Fe and Co too low in energy beside many of their compounds, so one that has been made can seem unstable, most of all where that element is among its competing phases.", "r²SCAN can give a metal moments that are too large, or that the real one lacks, and can choose the wrong order."], "caution": "The crystal's structure or ground state is in some doubt; see the notes after the results.", "structure": {"cell": {"a": 4.27, "b": 5.579, "c": 12.772}, "sites": [["Mo", "2a", 0, 0, 0], ["Fe", "4h", 0, 0.2392, 0.5], ["Fe", "8l", 0, 0.2586, 0.1655], ["Al", "2d", 0.5, 0, 0.5], ["Al", "4i", 0, 0, 0.3277], ["Al", "4j", 0.5, 0, 0.1644]], "relaxed_in": "r²SCAN", "starting_structure": "a calculated one from the Alexandria database"}, "values": {"mean_charges_e": {"Mo": 0.01, "Fe": -1.24, "Al": 1.48}, "charges_of_unlike_sites_e": {"Fe1": -1.03, "Fe2": -1.34, "Al1": 1.55, "Al2": 1.5, "Al3": 1.43}, "mean_basin_volumes_Å3": {"Mo": 15.7, "Fe": 16.6, "Al": 7.3}}, "ground_state": {"method": "r²SCAN", "program": "our DFT code", "energy_above_hull_meV_per_atom": 116, "magnetic_order": "antiferromagnetic"}, "notes_on_the_results": {"notes": ["The remaining notes are on the crystal's structure and ground state.", "Another structure of this formula, one from Alexandria in space group C2/m, lies 8 meV per atom below the crystal.", "In its magnetic order, a distortion strains the crystal by up to 2.1% and shifts atoms by up to 0.02 Å, which is averaged out in the structure that is given."]}, "run_times": {"this_property": ["Our DFT code, r²SCAN single point with Bader charges (24 atoms, 288 k-points, spin-polarised): 93 s on 16 vCPUs (AMD EPYC)."]}}